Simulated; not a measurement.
{"formula": "Pd4AgAu2", "space_group": "P1", "property": "plasma frequency and Fermi velocity", "method": {"name": "r²SCAN", "program": "The DFT code and BoltzTraP2 26.3.1", "known_error": "In our tests on 28 metals, its plasma frequencies missed the measured ones by 13% in the median and were mostly too high, most of all in the magnets Fe and FeSn, at 1.7 and 2.6 times the measured."}, "notes": ["The sums over the Fermi surface are at 300 K, without spin–orbit coupling. The plasma frequency is Drude's, unscreened. All electrons are taken to have one mean free path λ, which isn't calculated. Correlations that make electrons heavier are left out."], "caution": "Some of these results are doubtful; see the notes after them.", "values": {"plasma_frequency_eV": 3.68, "rms_fermi_velocity_1e5_m_per_s": 3.24, "resistivity_times_mean_free_path_1e-16_ohm_m2": 14.7, "lowest_plasma_frequency_eV": 3.2, "highest_plasma_frequency_eV": 4.14, "resistivity_times_mean_free_path_along_best_axis_1e-16_ohm_m2": 12.1, "resistivity_times_mean_free_path_along_worst_axis_1e-16_ohm_m2": 18.0}, "structure": {"cell": {"a": 4.899, "b": 6.31, "c": 7.474, "alpha": 89.94, "beta": 89.78, "gamma": 104.91}, "sites": [["Pd", "1a", 0, 0, 0], ["Pd", "1a", 0.0015, 0.4986, 0.4995], ["Pd", "1a", 0.2884, 0.3651, 0.2147], ["Pd", "1a", 0.4307, 0.288, 0.5706], ["Pd", "1a", 0.4356, 0.788, 0.071], ["Pd", "1a", 0.7191, 0.6473, 0.7857], ["Pd", "1a", 0.8582, 0.075, 0.6423], ["Pd", "1a", 0.8631, 0.5768, 0.1417], ["Ag", "1a", 0.1455, 0.9311, 0.3542], ["Ag", "1a", 0.5756, 0.7131, 0.4282], ["Au", "1a", 0.1467, 0.4316, 0.8564], ["Au", "1a", 0.2844, 0.8594, 0.7129], ["Au", "1a", 0.5721, 0.2167, 0.9293], ["Au", "1a", 0.7191, 0.1508, 0.2866]], "relaxed_in": "r²SCAN", "starting_structure": "a calculated one from the Alexandria database"}, "ground_state": {"method": "r²SCAN", "program": "dft", "energy_above_hull_meV_per_atom": 12, "magnetic_order": "none"}, "notes_on_the_results": {"notes": ["The plasma frequency is 4.14 eV at 18° from the normal to the ac plane, 3.65 at 18° from [101] and 3.20 at 22° from a, with a root mean square of 3.68. On their own k-mesh, these sums have 0.79 states per eV and atom at the Fermi level.", "The resistivity times λ is 12.1 × 10⁻¹⁶ Ω m² at 16° from [110], 15.2 at 10° from [101] and 18.0 at 26° from [1−1−1], with a harmonic mean of 14.7.", "These figures aren't quite converged: between the two densest k-meshes that were used, the lowest, the middle and the highest plasma frequency differ by 0.12, 0.12 and 0.13 eV, and their root mean square by 3%.", "A check of the slopes at some points suggests that the interpolation makes the plasma frequency about 5% too low."]}, "run_times": {"this_property": ["r²SCAN single point with band energies, 31 runs (14 atoms, 210 k-points): from 51 s (bands at 320 k-points) to 5.0 min (bands at 624 k-points) on 16 vCPUs, summing to 61 min.", "BoltzTraP2, band interpolation and Boltzmann transport, 3 runs (14 atoms, 11 bands): from 9 s (196 irreducible k-points) to 24 s (1,261 irreducible k-points) on 4 vCPUs (AMD EPYC), summing to 47 s.", "BoltzTraP2, band interpolation and Boltzmann transport, 2 runs (14 atoms, 11 bands): 45 s (3,742 irreducible k-points) and 6.7 min (11,402 irreducible k-points) on 32 vCPUs (AMD EPYC).", "Together these used 20 vCPU-hours."]}}